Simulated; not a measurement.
{"formula": "VCuZnAl", "space_group": "P4mm", "property": "electric field gradients and quadrupole couplings", "method": {"name": "r²SCAN", "program": "dft", "known_error": "In our tests on 74 crystals, none a known magnet or with a U, 83 quadrupole couplings lay typically 10% from the measured ones, but small ones can be far off, and in four salts with nearly degenerate d orbitals Fe's Mössbauer splittings were mostly 1.6 to 3 times too large."}, "notes": ["The gradients are for atoms at rest. Vzz is the tensor's principal value of largest size. A coupling is the size of eQVzz/h, for the isotope's tabulated quadrupole moment Q (Stone, IAEA, INDC(NDS)-0833, 2021).", "The gradients are those of the magnetic state, whose order, uneven filling of the orbitals or slight distortion can give a site a gradient or an asymmetry that the structure's symmetry forbids. Where it makes a site's atoms differ, the largest is given. An NQR line leaves out the hyperfine field of that order, which would split it."], "caution": "Some of these results are doubtful; see the notes after them.", "structure": {"cell": {"a": 2.707, "c": 7.321}, "sites": [["V", "1a", 0, 0, 0], ["Cu", "1a", 0, 0, 0.4996], ["Zn", "1b", 0.5, 0.5, 0.7338], ["Al", "1b", 0.5, 0.5, 0.2674]], "relaxed_in": "r²SCAN", "starting_structure": "a calculated one from the Alexandria database"}, "values": {"sites": {"V": {"Vzz_1e21_V_per_m2": 0.36, "asymmetry": 0.0, "isotope": "51V", "quadrupole_coupling_size_MHz": 0.449, "highest_NQR_line_MHz": 0.096}, "Cu": {"Vzz_1e21_V_per_m2": 1.69, "asymmetry": 0.0, "Vzz_axis": "along c", "isotope": "63Cu", "quadrupole_coupling_size_MHz": 8.97, "highest_NQR_line_MHz": 4.49}, "Zn": {"Vzz_1e21_V_per_m2": -1.46, "asymmetry": 0.0, "isotope": "67Zn", "quadrupole_coupling_size_MHz": 4.31, "highest_NQR_line_MHz": 1.29}, "Al": {"Vzz_1e21_V_per_m2": -1.01, "asymmetry": 0.0, "isotope": "27Al", "quadrupole_coupling_size_MHz": 3.57, "highest_NQR_line_MHz": 1.07}}}, "ground_state": {"method": "r²SCAN", "program": "dft", "energy_above_hull_meV_per_atom": 34, "magnetic_order": "antiferromagnetic"}, "notes_on_the_results": {"notes": ["By Löwdin's projections, Cu's d orbitals hold 9.76 electrons, and dxy + dx²−y² − (dxz + dyz)/2 − dz² is +0.01, with z along the axis of Vzz. These counts move charge from anions to cations, so they compare only between sites with like neighbours, and to about 0.03 electron. A positive imbalance makes Vzz more positive, but uneven p orbitals, which aren't counted, often outweigh it.", "At V, Zn and Al, a coarser mesh of k-points may change the gradient by up to a quarter, or by 0.04 × 10²¹ V/m² where it is small.", "The remaining notes are on the crystal's structure and ground state.", "Only some starts reach its moments, and DFT often gives such a metal moments that the real one lacks, so this one's may not be real."]}, "run_times": {"this_property": ["r²SCAN single point with electric field gradients, 2 runs (8 atoms, spin-polarised): 28 s (1,728 k-points) and 41 s (3,600 k-points) on 16 vCPUs (AMD EPYC).", "r²SCAN single point (8 atoms, 810 k-points, spin-polarised): 55 s on 4 vCPUs (AMD EPYC).", "Together these used 22 vCPU-minutes."]}}